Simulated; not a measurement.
{"material": "amorphous Al₃O₃N", "defect": "Ti in place of Al", "method": "These results are calculated by density functional theory, in the hybrid HSE06 unless a key names another functional. The film is modelled by 6 periodic cells, with no surface, which were chosen from 12 for a low energy and a wide gap. First the learned potential PET-MAD-S 1.6 quenched them from the melt at about 60 K/ps, with springs to keep hot anions from pairing. r²SCAN then aged each by keeping whichever of over 100 local disturbances lowered it, and r²SCAN+rVV10 relaxed it to zero stress. Plain r²SCAN then relaxed its atoms once more. Each site is a random Al atom of a cell. The film only relaxes about the defect, and isn't melted or annealed with it, so an impurity that was there during growth may be bonded otherwise. Our plane-wave PAW DFT code relaxed each charge at fixed volume and spin, first in r²SCAN (500 eV) from distorted starts and from the neighbouring charges' structures, and then in HSE06 (450 eV) from the best of those, at the k-point (¼, ¼, ¼), with Γ too for the band edges. Spin–orbit coupling and zero-point motion are left out. Charged cells have Kumagai and Oba's correction, and vertical levels that of Gake et al., both in our own code, with the film's dielectric constants from perturbation theory in r²SCAN, at Γ in one to three of its cells.", "known_error": "In our tests, mostly on vacancies, H and main-group guests in oxides and nitrides, a site's thermodynamic level in HSE06 moved by 0.05 eV in VASP at the same structures (root mean square), by 0.2 in a cell four times as large, and by 0.2 with 60% more starts, which moved a mean of six sites by 0.1. Most hardly moved, and a few by 1 eV or more. Those starts moved HSE06's vertical levels by 0.4 eV, and formation energies in both HSE06 and r²SCAN by 0.2, apart from two sites in Si₃N₄. Where we compared them, HSE06's gaps of such cells lay from about 1.5 eV under measured ones (SiO₂ and AlN) to about 1 over (Nb₂O₅), so whether a level near an edge is in a real film's gap isn't settled.", "check_against_measurements": "We found no measured level of an identified defect in an amorphous nitride. In HSE06, eleven vertical levels in amorphous oxides were 0.9 eV from measured absorption, photoemission and detrapping energies (root mean square), which misses our bar of 0.6, though an absorption also has the attraction that these leave out. The error in a change was 1.2 eV, against 2.1 for predicting none. HSE06's thermodynamic levels in two silicate glasses failed against redox potentials in melts: under 80% of pairs were in order, and changes were worse than predicting none. A melt compensates each charge and these cells don't, and the errors follow the defect's charge, by about 1 eV for each unit.", "definitions": "A level is the Fermi level at which two relaxed charges are equal in energy, whatever barrier lies between them. A vertical level keeps the atoms of its first charge, and has no attraction between electron and hole. Each method's edges are its own highest filled and lowest empty levels of the same cell with nothing added. They can be tail states, and they and the film's own traps can lie on the miscoordinated atoms that a fast quench leaves. U is the level at which a charge gains an electron less that at which it loses one. It is given only at sites where every carrier is on or beside the defect, and the spin on the Ti changes in both steps with no bond between anions made or broken, so its mean needn't be the difference of the mean levels. A carrier counts as spread if under about half of it lies in a sphere of 15 atoms' volume. So small a cell can't hold a shallow, hydrogen-like state. A state with no unpaired electron is spin-restricted. Each method has its own state of each charge, which is the lowest that it found, except that one with a spread carrier has to be 0.7 eV lower to count, and one with a carrier trapped elsewhere 0.5 eV. Charges that weren't tried can be lower, as the film itself can trap further carriers. A bond is any contact within 0.45 Å of the covalent radii's sum that no third atom bridges at over 80°. Formation energies have the Fermi level at the method's own valence edge, and exchange atoms with ω-Ti and fcc Al. They leave out what the glass itself gained, where undoing the defect shows a gain. If the Ti held all the change, its formal valence would be the charge plus 3.", "charges_tried": ["+1", "0", "−1"], "sites": 6, "levels": [{"charges": "+1/0", "above_valence_edge_in_hse06_ev": {"mean": 2.67, "standard_deviation": 0.49, "sites": 6}, "below_conduction_edge_in_hse06_ev": {"mean": 1.9, "standard_deviation": 0.25, "sites": 6}, "above_valence_edge_by_site_in_hse06_ev": [2.64, 2.93, 3.29, 2.95, 2.26, 1.96], "above_valence_edge_in_r2scan_ev": {"mean": 2.26, "standard_deviation": 0.47, "sites": 6}}, {"charges": "0/−1", "above_valence_edge_in_hse06_ev": {"mean": 4.46, "standard_deviation": 0.49, "sites": 6}, "below_conduction_edge_in_hse06_ev": {"mean": 0.11, "standard_deviation": 0.33, "sites": 6}, "above_valence_edge_by_site_in_hse06_ev": [4.51, 4.5, 5.09, 4.85, 3.88, 3.9], "above_valence_edge_where_all_carriers_are_on_or_beside_the_defect_in_hse06_ev": {"mean": 4.38, "standard_deviation": 0.5, "sites": 5}, "above_valence_edge_in_r2scan_ev": {"mean": 3.78, "standard_deviation": 0.5, "sites": 6}, "notes_on_hse06": ["At 2 of the 6 sites it lies above the conduction edge, so charge −1 is at best metastable.", "At 1 of the 6 sites a carrier lies mainly on the film's atoms beyond the defect's first neighbours at charge −1, in a trap that the film has anyway or that the defect made."]}], "vertical_levels": [{"from_charge": "+1", "to_charge": "0", "above_valence_edge_in_hse06_ev": {"mean": 3.98, "standard_deviation": 0.46, "sites": 6}, "below_conduction_edge_in_hse06_ev": {"mean": 0.59, "standard_deviation": 0.18, "sites": 6}, "above_valence_edge_by_site_in_hse06_ev": [4.18, 4.07, 4.58, 4.08, 3.76, 3.2]}, {"from_charge": "0", "to_charge": "+1", "above_valence_edge_in_hse06_ev": {"mean": 1.42, "standard_deviation": 0.57, "sites": 6}, "below_conduction_edge_in_hse06_ev": {"mean": 3.15, "standard_deviation": 0.39, "sites": 6}, "above_valence_edge_by_site_in_hse06_ev": [1.29, 1.8, 2.06, 1.84, 0.72, 0.8]}, {"from_charge": "0", "to_charge": "−1", "above_valence_edge_in_hse06_ev": {"mean": 5.34, "standard_deviation": 0.49, "sites": 2}, "below_conduction_edge_in_hse06_ev": {"mean": -0.7, "standard_deviation": 0.32, "sites": 2}, "above_valence_edge_by_site_in_hse06_ev": [null, 5.69, null, null, 5.0, null], "notes_on_hse06": ["At 4 of the 6 sites there is no value, as a carrier lay away from the defect, the orbital nearest the gap wasn't the defect's, the changed state wasn't found on it, or a calculation failed. The mean leaves such sites out.", "At 2 of the 6 sites it lies within the conduction band."]}, {"from_charge": "−1", "to_charge": "0", "above_valence_edge_in_hse06_ev": {"mean": 3.0, "standard_deviation": 0.37, "sites": 5}, "below_conduction_edge_in_hse06_ev": {"mean": 1.56, "standard_deviation": 0.16, "sites": 5}, "above_valence_edge_by_site_in_hse06_ev": [3.05, 3.23, 3.47, null, 2.71, 2.56], "notes_on_hse06": ["At 1 of the 6 sites there is no value, as a carrier lay away from the defect, the orbital nearest the gap wasn't the defect's, the changed state wasn't found on it, or a calculation failed. The mean leaves such sites out."]}], "u_by_charge_in_hse06_ev": {"0": {"mean": 1.76, "standard_deviation": 0.16, "sites": 5}}, "states_in_hse06": [{"charge": "+1", "sites_where_it_is_the_lowest_of_the_charges_tried_somewhere_in_the_gap": 6, "sites_by_unpaired_electrons": {"0": 6}, "bonds_of_the_added_Ti": {"O": {"mean_number": 3.3, "mean_length_angstrom": 1.9}, "N": {"mean_number": 1.3, "mean_length_angstrom": 1.94}}, "formation_energy_in_r2scan_ev": {"mean": -1.26, "standard_deviation": 0.47, "sites": 6}}, {"charge": "0", "sites_by_where_its_carriers_lie": {"on or beside the defect": 6}, "sites_where_it_is_the_lowest_of_the_charges_tried_somewhere_in_the_gap": 6, "sites_by_unpaired_electrons": {"1": 6}, "sites_by_element_with_most_spin": {"Ti": 6}, "spin_on_the_added_Ti_where_the_state_has_unpaired_electrons": {"mean": 0.88, "standard_deviation": 0.01, "sites": 6}, "bonds_of_the_added_Ti": {"O": {"mean_number": 4.0, "mean_length_angstrom": 2.06}, "N": {"mean_number": 1.2, "mean_length_angstrom": 2.04}}, "formation_energy_in_r2scan_ev": {"mean": 1.01, "standard_deviation": 0.24, "sites": 6}}, {"charge": "−1", "sites_by_where_its_carriers_lie": {"on or beside the defect": 5, "some trapped elsewhere in the film": 1}, "sites_where_it_is_the_lowest_of_the_charges_tried_somewhere_in_the_gap": 4, "sites_by_unpaired_electrons": {"2": 5, "0": 1}, "sites_by_element_with_most_spin": {"Ti": 5}, "the_guests_spin_and_bonds_are_of": "the 5 of these sites with no carrier elsewhere", "spin_on_the_added_Ti_where_the_state_has_unpaired_electrons": {"mean": 1.52, "standard_deviation": 0.1, "sites": 4}, "bonds_of_the_added_Ti": {"O": {"mean_number": 3.4, "mean_length_angstrom": 2.14}, "N": {"mean_number": 1.6, "mean_length_angstrom": 2.16}, "Al": {"mean_number": 0.2, "mean_length_angstrom": 2.56}}, "formation_energy_in_r2scan_ev": {"mean": 4.78, "standard_deviation": 0.52, "sites": 6}}], "film": {"cells": 6, "atoms_in_a_cell": {"Al": 48, "N": 16, "O": 48}, "atoms_of_all_its_cells_by_number_of_bonds_in_r2scan": {"Al": {"4": 186, "5": 93, "6": 9}, "N": {"3": 4, "4": 92}, "O": {"2": 8, "3": 255, "4": 25}}, "density_in_r2scan_rvv10_g_per_cm3": 3.16, "static_dielectric_constant_in_r2scan": 9.03, "electronic_dielectric_constant_in_r2scan": 3.19, "gap_in_hse06_ev": 4.57, "gap_in_r2scan_ev": 3.68, "cells_found_to_trap_one_hole_stably_with_nothing_added_in_hse06": "6 of 6", "level_of_that_hole_above_valence_edge_in_hse06_ev": {"mean": 0.97, "standard_deviation": 0.38, "sites": 6}, "cells_found_to_trap_one_electron_stably_with_nothing_added_in_hse06": "0 of 6"}, "run_times": ["a batch of r²SCAN relaxations in our DFT code, 71 runs (112 atoms): 11 to 606 s each on 16 vCPUs (AMD EPYC).", "a batch of r²SCAN single points in our DFT code, 6 runs (112 atoms): 9 to 14 s each on 16 vCPUs (AMD EPYC).", "a batch of HSE06 relaxations in our DFT code, 32 runs (112 atoms): 44 to 780 s each on 16 vCPUs (AMD EPYC).", "a batch of HSE06 single points in our DFT code, 12 runs (112 atoms): 21 to 549 s each on 16 vCPUs (AMD EPYC)."]}